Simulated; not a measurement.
{"formula": "YP3O9", "space_group": "C222_1", "property": "refractive index and optical absorption", "method": {"name": "r²SCAN by independent particles, moved to HSE06's gap, without excitons, local fields, phonons or spin–orbit coupling", "program": "dft", "known_error": "In our tests on 54 crystals with direct gaps over 1.2 eV, it missed the refractive index measured below the gap by 3% on average, while Abbe numbers were about a quarter too high, and absorption near the edge was often only half the measured."}, "notes": ["The onsets share the error of HSE06's gap. In our tests on 19 crystals other than halides to which it gave over 6 eV, HSE06 missed the measured gap, mostly an edge of absorption, by 0.65 eV on average, and was usually too narrow.", "The remaining notes are on the crystal's structure and ground state.", "The gap in r²SCAN is typically 20 to 30% too narrow, by our tests."], "values": {"refractive_index_at_long_wavelengths": 1.62, "electronic_permittivity": 2.63, "refractive_index_at_589_nm": 1.63, "refractive_index_at_589_nm_by_polarisation": {"along a": 1.65, "along b": 1.64, "along c": 1.61}, "birefringence_at_long_wavelengths": 0.029, "birefringence_at_589_nm": 0.031, "abbe_number": 77, "onset_of_direct_absorption_at_1_per_μm_eV": 8.05, "onset_above_band_gap_eV": 0.44, "onset_of_direct_absorption_at_10_per_μm_eV": 8.56, "direct_absorption_at_589_nm_per_μm": 0, "efficiency_of_an_ideal_solar_cell_0.5_μm_thick_by_direct_absorption_percent": 0.0}, "structure": {"cell": {"a": 8.402, "b": 10.953, "c": 7.153}, "sites": [["Y", "4a", 0.1237, 0, 0], ["P", "4a", 0.7495, 0, 0], ["P", "8c", 0.0136, 0.3229, 0.457], ["O", "4b", 0, 0.3748, 0.25], ["O", "8c", 0.0163, 0.19, 0.0358], ["O", "8c", 0.1368, 0.3896, 0.9502], ["O", "8c", 0.1516, 0.0213, 0.6723], ["O", "8c", 0.1623, 0.3726, 0.5385]], "relaxed_in": "r²SCAN", "starting_structure": "a calculated one from the Alexandria database"}, "ground_state": {"method": "r²SCAN", "program": "dft", "energy_above_hull_meV_per_atom": 11, "magnetic_order": "none"}, "notes_on_the_results": {"notes": ["Every transition is moved up by 1.20 eV, which makes the least direct gap 7.61 eV, as in HSE06. That is also its band gap.", "The transition across r²SCAN's least direct gap, at Γ, is weak: its Kane energy 2|p|²/m is 0.05 eV, as a mean over polarisations (0.00 along a, 0.16 along b and 0.00 along c). That is summed over the 2 transitions within about 0.03 eV of the lowest. The first transition at that point whose mean Kane energy is 1 eV or more lies 0.95 eV higher.", "Direct absorption that is under 1 per μm, but can still matter in a thick piece, begins at the least direct gap of 7.61 eV.", "Some polarisation reaches 1 per μm at 8.03 eV, and at 8.16 eV all of them do, a spread of 0.13 eV. By axis, it is first reached at 8.04 eV along a, 8.03 eV along b and 8.16 eV along c.", "Up to 15 eV, the mean ε₂, smoothed by 0.1 eV, has peaks of 2.5 at 9.6 eV and 3.2 at 11.0 eV.", "The remaining notes are on the crystal's structure and ground state.", "The crystal lies 11 meV per atom above another structure of this formula, a measured one (COD 1533452) in space group P2_1/m."]}, "run_times": {"this_property": ["HSE06 single point with band energies (26 atoms, 3×3×3 k-mesh, bands at 5 k-points): 27 s on 16 vCPUs (AMD EPYC).", "r²SCAN single point with independent-particle optics (26 atoms, 48 k-points, 168 bands, k·p interpolation between the k-points): 95 s on 4 vCPUs (AMD EPYC).", "r²SCAN single point with independent-particle optics (26 atoms, 48 k-points, 1 k-point for the optics, 61 empty bands): 42 s on 4 vCPUs (AMD EPYC).", "Together these used 16 vCPU-minutes."]}}